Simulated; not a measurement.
{"formula": "Li2LaInO4", "space_group": "I-42m", "property": "relaxed structure and formation energy", "method": {"name": "r²SCAN", "program": "dft", "known_error": "On oxides and halides in our tests, it missed measured formation enthalpies by 0.07 eV per atom and volumes by 1% on average. Its competing phases and elements may have used any of our builds. Put on one zero, their energies agreed within 0.13 meV per atom in nine of ten, but about one magnetic run in fifty ended in another state."}, "notes": ["A learned potential took the relaxation's first steps, and DFT finished it. No distortion of lower symmetry was looked for, except any that an order of spins or orbitals brings, so the crystal may be unstable against one.", "The hull is built from a list of measured and predicted phases of these elements, in the same method. Most of those were relaxed by a learned potential and then loosely by DFT, which in a few left the potential's cell as it was.", "The formation energy is relative to bcc Li, double hcp La, tetragonal In and O₂ molecules.", "Our list of phases has no other structure of this formula, so none was compared.", "The gap in r²SCAN is typically 20 to 30% too narrow, by our tests."], "values": {"formation_energy_eV_per_atom": -2.448, "energy_above_hull_meV_per_atom": 49, "cohesive_energy_eV_per_atom": 5.05, "band_gap_eV": 3.7, "gap_is_direct": false, "least_direct_gap_eV": 3.75, "density_g_per_cm3": 5.5, "volume_Å3_per_atom": 12.53, "magnetic_order": "none", "dimensions_of_bonding": 3, "is_polar": false, "nearest_neighbours_Å": {"Li–O": 2.0, "In–O": 2.07, "La–O": 2.39}, "neighbours": {"Li": "4 O at 2.00 Å [LiO₄, with angles of 95 and 147°]", "La": "8 O (4 at 2.39 and 4 at 2.86 Å) [distorted LaO₈ triangular dodecahedron]", "In": "4 O at 2.07 Å [InO₄ tetrahedron]", "O": "2 Li at 2.00 Å, 1 In at 2.07 Å and 2 La at 2.39 and 2.86 Å"}, "shortest_distances_of_other_pairs_Å": {"Li–La": 3.2, "Li–In": 3.2, "Li–Li": 3.43, "La–In": 3.43}, "lowest_mixture_of_other_formulas": [{"formula": "LiInO2", "space_group": "I4_1/amd", "share_of_atoms": 0.5, "formation_energy_eV_per_atom": -1.95, "structure_is_from": "the Materials Project"}, {"formula": "La2O3", "space_group": "P-3m1", "share_of_atoms": 0.312, "formation_energy_eV_per_atom": -3.683, "structure_is_from": "the Materials Project"}, {"formula": "Li2O", "space_group": "Fm-3m", "share_of_atoms": 0.188, "formation_energy_eV_per_atom": -1.982, "structure_is_from": "the Materials Project"}], "energy_above_that_mixture_meV_per_atom": 49}, "structure": {"cell": {"a": 5.404, "c": 6.861}, "sites": [["Li", "4d", 0, 0.5, 0.25], ["La", "2a", 0, 0, 0], ["In", "2b", 0, 0, 0.5], ["O", "8i", 0.2254, 0.2254, 0.3335]], "relaxed_in": "r²SCAN", "before_relaxation": {"source": "a calculated one from the Alexandria database", "space_group": "I-42m", "cell": {"a": 5.438, "c": 7.053}, "sites": [["Li", "4d", 0, 0.5, 0.25], ["La", "2a", 0, 0, 0], ["In", "2b", 0, 0, 0.5], ["O", "8i", 0.2288, 0.2288, 0.3397]]}}, "notes_on_the_results": {"notes": ["Through its 4 O, Li shares edges with 4 La, and corners with 4 Li (Li–O–Li 145°) and 4 In. Through its 8 O, La shares edges with 8 Li and 2 In, and corners with 8 La and 4 In. Through its 4 O, In shares edges with 2 La, and corners with 8 Li and 4 La.", "No moments survive from a start with parallel spins.", "The band gap is indirect, from a point near k = (0.25, 0, 0) to Γ. At their nearest, the two edges' k-points lie 0.29 Å⁻¹ apart. The least direct gap lies at Γ. Here k is in the reciprocal axes of the conventional cell."]}, "run_times": {"relaxation_and_ground_state": ["The learned potential PET-MAD, first guess at the structure, which DFT may not use (8 atoms): 11 s on 4 vCPUs (Intel Xeon).", "r²SCAN single point, 2 runs (8 atoms): 8 s (5×5×5 k-mesh, spin-polarised) and 8 s (384 k-points) on 4 vCPUs (Intel Xeon).", "r²SCAN relaxation (8 atoms, 5×5×5 k-mesh, 6 steps): 10 s on 4 vCPUs (Intel Xeon).", "r²SCAN single point with band energies, 2 runs (8 atoms, 5×5×5 k-mesh): 5 s (bands at 10 k-points) and 17 s (bands at 59 k-points) on 4 vCPUs (Intel Xeon).", "Together these used 3.9 vCPU-minutes."]}}